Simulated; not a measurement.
{"formula": "CeCrS3", "space_group": "Pnma", "property": "lattice thermal conductivity", "of": {"temperature_K": 300}, "method": {"name": "the phonons' Boltzmann equation with three-phonon, four-phonon and isotope scattering but none by spins, and wave-like tunnelling between branches, on forces from r²SCAN", "program": "The DFT code, phono3py 4.13 and FourPhonon 1.3, with our own scripts for the force constants", "known_error": "In our test of r²SCAN near 300 K on 44 crystals that are bonded in three dimensions, it lay typically 13% above single crystals' measured values and 50% above polycrystals', and one in ten was off by a factor of 2. None of those was a metal or a magnet, or held hydrogen."}, "notes": ["The conductivity is a mean over directions, for the perfect lattice as it is at 0 K, whether or not that survives to this temperature.", "The force constants were fitted to the forces in 36 randomly displaced supercells, without the long-range forces of Born charges, for which the crystal's gap in r²SCAN is too narrow.", "The strongest bonds set the cubic forces' share, which says little of a loosely held atom.", "The carriers' medians are weighted by the heat that each mode carries, and that of the free path needn't be the product of the other two. These medians follow whichever modes still carry the heat, so more scattering can raise them.", "The carriers' speed along a direction is only its part that way, and the figures that name no direction are of the mean.", "Branches are counted from the lowest at each wavevector.", "The phonons' mesh has 273 wavevectors, and a listed mode's share of the heat is that of all its equivalent wavevectors together. The modes nearest Γ also stand for the longer waves that the mesh misses, so their shares, and those of the lowest frequencies, depend on the mesh.", "Tunnelling between branches is in the conductivity, and is left out of the shares of the heat and of the medians.", "An element's sites are numbered in the order in which the structure lists them.", "The heat capacity and the diffusivity too are the vibrations' alone.", "Wavevectors q are in the reciprocal axes of the conventional cell.", "The remaining notes are on the crystal's structure and ground state.", "The measured crystal that matches it was made under high pressure, and may be only metastable at normal pressure.", "r²SCAN leaves the 4f electron of trivalent Ce at the Fermi level, which can make an insulator a metal. A partly filled 4f shell has several states in r²SCAN, and a calculation can end in one that is up to 0.1 eV per atom above the lowest.", "Beside the open 4f shell of trivalent Ce, Eu or Yb, the gap in r²SCAN usually opens at the 4f levels, and was 4 to 8 times too narrow in our tests on five oxides.", "r²SCAN can choose the wrong magnetic order, or give one to a crystal that really has none."], "caution": "Some of these results are doubtful; see the notes after them.", "values": {"conductivity_W_per_m_K": 4.6, "conductivity_by_axis_W_per_m_K": {"a": 2.8, "b": 7.7, "c": 3.3}, "isotopically_pure_conductivity_W_per_m_K": 4.6, "conductivity_in_100_nm_grains_W_per_m_K": 3.2, "conductivity_by_axis_within_one_100_nm_grain_W_per_m_K": {"a": 1.9, "b": 5.8, "c": 2.0}, "frequency_below_which_heat_is_carried_in_100_nm_grains_cm-1": {"50%": 86, "90%": 196}, "percent_of_heat_by_the_lowest_three_branches_in_100_nm_grains": 35, "lattice_thermal_diffusivity_mm2_per_s": 2.4, "isochoric_heat_capacity_MJ_per_m3_K": 1.93, "heat_carriers": {"median_free_path_nm": 28, "median_speed_km_per_s": 2.6, "median_lifetime_ps": 10, "percent_of_heat_capacity_that_carries_half_the_heat": 1.1}, "heat_carriers_along_the_best_direction": {"median_speed_km_per_s": 1.9, "median_lifetime_ps": 6.5, "percent_of_heat_capacity_that_carries_half_the_heat": 2.4}, "heat_carriers_along_the_worst_direction": {"median_speed_km_per_s": 1.9, "median_lifetime_ps": 15, "percent_of_heat_capacity_that_carries_half_the_heat": 0.29}, "frequency_below_which_heat_is_carried_cm-1": {"50%": 61, "90%": 171}, "percent_of_heat_by_frequency_cm-1": {"0 to 50": 36, "50 to 75": 22, "75 to 100": 10, "100 to 125": 9, "125 to 150": 8, "150 to 175": 5, "175 to 200": 3, "200 to 225": 1, "225 to 250": 1, "over 250": 5}, "percent_of_heat_by_branch": {"1": 18, "2": 15, "3": 15, "4": 6, "5": 10, "6": 1, "7 to 60": 35}, "modes_that_carry_the_most_heat": [{"branch": 3, "at": "q = (0, 1/13, 0)", "equivalent_wavevectors": 2, "frequency_cm-1": 39, "speed_km_per_s": 5.7, "lifetime_ps": 46, "percent_of_heat": 4.4}, {"branch": 3, "at": "q = (0, 0, 1/3)", "equivalent_wavevectors": 2, "frequency_cm-1": 47, "speed_km_per_s": 5.3, "lifetime_ps": 26, "percent_of_heat": 3.0}, {"branch": 5, "at": "q = (1/7, 0, 1/3)", "equivalent_wavevectors": 4, "frequency_cm-1": 56, "speed_km_per_s": 4.9, "lifetime_ps": 16, "percent_of_heat": 2.4}, {"branch": 3, "at": "q = (1/7, 0, 0)", "equivalent_wavevectors": 2, "frequency_cm-1": 28, "speed_km_per_s": 4.5, "lifetime_ps": 44, "percent_of_heat": 2.4}, {"branch": 2, "at": "q = (1/7, 1/13, 1/3)", "equivalent_wavevectors": 8, "frequency_cm-1": 41, "speed_km_per_s": 3.1, "lifetime_ps": 21, "percent_of_heat": 2.1}, {"branch": 5, "at": "q = (0, 1/13, 1/3)", "equivalent_wavevectors": 4, "frequency_cm-1": 59, "speed_km_per_s": 5.0, "lifetime_ps": 14, "percent_of_heat": 2.1}, {"branch": 5, "at": "q = (1/7, 1/13, 1/3)", "equivalent_wavevectors": 8, "frequency_cm-1": 66, "speed_km_per_s": 4.4, "lifetime_ps": 10, "percent_of_heat": 2.1}, {"branch": 1, "at": "q = (1/7, 1/13, 0)", "equivalent_wavevectors": 4, "frequency_cm-1": 26, "speed_km_per_s": 2.8, "lifetime_ps": 48, "percent_of_heat": 2.1}], "heat_capacity_weighted_anharmonic_linewidth_percent_of_frequency": 1.0, "cubic_forces_at_classical_thermal_displacements_percent_of_harmonic": 16, "four_phonon_percent_of_heat_carrying_phonons_scattering": 5, "tunnelling_percent_of_conductivity": 4}, "structure": {"cell": {"a": 7.835, "b": 3.785, "c": 13.116}, "sites": [["Ce", "4c", 0.0868, 0.25, 0.1716], ["Cr", "4c", 0.3417, 0.25, 0.9475], ["S", "4c", 0.1963, 0.25, 0.7881], ["S", "4c", 0.3367, 0.25, 0.506], ["S", "4c", 0.4852, 0.25, 0.1073]], "relaxed_in": "r²SCAN", "starting_structure": "a measured one from the Crystallography Open Database"}, "ground_state": {"method": "r²SCAN", "program": "dft", "energy_above_hull_meV_per_atom": 0, "magnetic_order": "ferrimagnetic", "kind_of_order_is_decided_in_this_method": false}, "notes_on_the_results": {"notes": ["The forces are those of the ferrimagnetic state that was calculated, at 0 K. Its spins then have less symmetry than the crystal, so the fit averages the force constants over their domains, and misses the harmonic forces by 1.9%. Heat that the spins carry is left out, and so is their scattering of phonons. That scattering would lower the lattice's part, above all where the spins are disordered. In our test at 300 K, MnF₂, MnO and MnTe, and NiO and Fe₂O₃ with a U, came out at 0.7 to 1.4 times their measured conductivities, but Cr₂O₃ at 3.4 times.", "The conductivity would be 5% higher without four-phonon scattering, and 1% lower in the relaxation-time approximation.", "Our own correction for the longest sound waves, which phono3py's mesh samples poorly, gives 14% of the conductivity.", "The grains' walls are taken to scatter every phonon. The conductivity in grains includes 0.17 W/(m K) of tunnelling, which was calculated again with the walls' scattering added to the modes' widths. The values by axis within one grain include tunnelling.", "Tunnelling isn't calculated again for the mean values without four-phonon scattering and with one isotope of each element, but is held at 0.17 W/(m K).", "By the fitted force constants, the lowest optical mode at Γ is 60 cm⁻¹, moving the atoms mostly along a, with 91% of its kinetic energy on Ce; and the lowest mode of the waves that double the cell, at q = (0, 0, 1/2), is 39 cm⁻¹, moving the atoms mostly along a, with 59% of its kinetic energy on Ce, 27% on S (10% on S1) and 14% on Cr. Under 40 cm⁻¹ the fit can be off by tens of cm⁻¹, and can hide a weak instability. A mode can be low because its atoms are heavy, so these shares needn't show which atom is held most loosely.", "The fitted force constants give no imaginary phonon.", "Its stability wasn't tested further by a spectrum from frozen waves.", "The remaining notes are on the crystal's structure and ground state.", "The magnetic order is undecided, since the lowest states are too close to rank with confidence.", "Relaxing the crystal in its magnetic order failed or led to another order, so its structure is not its own minimum.", "A distortion to a lower symmetry shifts atoms by up to 0.02 Å, which is averaged out in the structure that is given."]}, "run_times": {"this_property": ["Drawing of randomly displaced supercells: 3 s on 4 vCPUs (AMD EPYC).", "r²SCAN single point, 32 runs (spin-polarised): from 6.8 min (120 atoms, 12 k-points) to 24 min (200 atoms, 8 k-points) on 16 vCPUs, summing to 8.9 h.", "r²SCAN single point, 8 runs (spin-polarised): from 9.5 min (200 atoms, 6 k-points) to 30 min (200 atoms, 16 k-points) on 32 vCPUs, summing to 2.6 h.", "phono3py and FourPhonon, phonon Boltzmann transport with three-phonon scattering and randomly sampled four-phonon processes, after a fit of force constants to given forces (20 atoms, 273 three-phonon q-points): 19 min on 16 vCPUs (AMD EPYC).", "Together these used 232 vCPU-hours."]}}